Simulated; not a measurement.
{"formula": "C22H32N2NiO10", "space_group": "P1", "property": "Bader charges", "method": {"name": "r²SCAN+rVV10, with Bader's analysis of the density", "program": "our DFT code", "known_error": "In our tests on over 100 crystals, our DFT code's and VASP's mean charges of an element differed by 0.01 e in the median, and by about 0.3 e at most, in perchlorates, where our DFT code's match a calculation with all the electrons."}, "notes": ["Sites are numbered by element in the order of the structure's list, and are given only where an element's atoms differ by 0.05 e or more.", "A Bader charge is not an oxidation state: in a salt it's usually smaller, and in an alloy it also counts how the atoms share the space.", "Our own script averages the atoms' charges, and gives any maximum of the density on a bond between two like atoms of a non-metal or metalloid to those atoms.", "The remaining notes are on the crystal's structure and ground state.", "Without a U, the gap in r²SCAN+rVV10 of a compound with moments on an open d shell can be several times too narrow.", "r²SCAN+rVV10 can choose the wrong magnetic order, or give one to a crystal that really has none."], "caution": "The crystal's structure or ground state is in some doubt; see the notes after the results.", "structure": {"cell": {"a": 7.312, "b": 7.047, "c": 11.145, "alpha": 75.88, "beta": 86.17, "gamma": 85.92}, "sites": [["N", "1a", -0.0059, -0.0057, 0], ["N", "1a", 0.2015, 0.1753, 0.2917], ["H", "1a", 0.0585, 0.4516, 0.2639], ["H", "1a", 0.059, 0.0586, 0.8059], ["H", "1a", 0.1387, 0.1066, 0.4857], ["H", "1a", 0.1792, 0.8001, 0.4018], ["H", "1a", 0.182, 0.7573, 0.9896], ["H", "1a", 0.2253, 0.577, 0.8296], ["H", "1a", 0.2619, 0.432, 0.3467], ["H", "1a", 0.2773, 0.4505, 0.1843], ["H", "1a", 0.3262, 0.7928, 0.629], ["H", "1a", 0.3552, 0.0397, 0.9133], ["H", "1a", 0.3865, 0.2669, 0.0203], ["H", "1a", 0.4179, 0.0379, 0.4086], ["H", "1a", 0.4543, 0.0778, 0.7029], ["H", "1a", 0.4864, 0.2065, 0.2739], ["H", "1a", 0.496, 0.6527, 0.4673], ["H", "1a", 0.4612, 0.7448, 0.0712], ["H", "1a", 0.5457, 0.548, 0.0397], ["H", "1a", 0.6225, 0.3612, 0.418], ["H", "1a", 0.6301, 0.78, 0.867], ["H", "1a", 0.6765, 0.6112, 0.2579], ["H", "1a", 0.7037, 0.4754, 0.8209], ["H", "1a", 0.7307, 0.9151, 0.0731], ["H", "1a", 0.7639, 0.4205, 0.2166], ["H", "1a", 0.7324, 0.0648, 0.9217], ["H", "1a", 0.8466, 1.027, 0.588], ["H", "1a", 0.8331, 0.8865, 0.298], ["H", "1a", 0.8507, 0.3064, 0.6657], ["H", "1a", 0.9481, 0.181, 0.3906], ["H", "1a", 0.9658, 0.7465, 0.927], ["H", "1a", 1.002, 0.4956, 0.4729], ["H", "1a", 0.9865, 0.2624, 0.8673], ["H", "1a", 0.9861, 0.6964, 0.0904], ["Ni", "1a", 0.1052, 0.0787, 0.1454], ["C", "1a", 0.0343, 0.7858, 1.0013], ["C", "1a", 0.0464, 0.8817, 0.4046], ["C", "1a", 0.0688, 0.1241, 0.8847], ["C", "1a", 0.0784, 0.0938, 0.4005], ["C", "1a", 0.1995, 0.3908, 0.2705], ["C", "1a", 0.2642, 0.1733, 0.8958], ["C", "1a", 0.2944, 0.5152, 0.7578], ["C", "1a", 0.3297, 0.313, 0.7782], ["C", "1a", 0.3511, 0.6351, 0.6447], ["C", "1a", 0.3913, 0.0911, 0.3103], ["C", "1a", 0.4197, 0.2338, 0.6864], ["C", "1a", 0.4426, 0.5578, 0.5524], ["C", "1a", 0.446, 0.9306, 0.2443], ["C", "1a", 0.4791, 0.3552, 0.5741], ["C", "1a", 0.7525, 0.2144, 0.0663], ["C", "1a", 0.7706, 0.7611, 0.7135], ["C", "1a", 0.7729, 0.5577, 0.7371], ["C", "1a", 0.7951, 0.0397, 0.011], ["C", "1a", 0.8538, 0.8689, 0.6038], ["C", "1a", 0.854, 0.4643, 0.649], ["C", "1a", 0.939, 0.7737, 0.5177], ["C", "1a", 0.9368, 0.5699, 0.5401], ["O", "1a", 0.2575, 0.257, 0.0016], ["O", "1a", 0.3356, 0.8906, 0.1718], ["O", "1a", 0.5171, 0.6875, 0.0051], ["O", "1a", 0.5759, 0.2674, 0.4936], ["O", "1a", 0.6022, 0.8479, 0.2636], ["O", "1a", 0.5948, 0.2973, 0.0566], ["O", "1a", 0.6902, 0.8635, 0.7927], ["O", "1a", 0.7208, 0.4744, 0.287], ["O", "1a", 0.8771, 0.2667, 0.1233], ["O", "1a", 0.9678, 0.8765, 0.2893]], "relaxed_in": "r²SCAN+rVV10", "starting_structure": "a measured one from the Crystallography Open Database"}, "values": {"mean_charges_e": {"N": -1.08, "H": 0.2, "Ni": 1.27, "C": 0.31, "O": -1.24}, "charges_of_unlike_sites_e": {"H1": 0.07, "H2": 0.04, "H3": 0.03, "H4": 0.04, "H5": 0.06, "H6": 0.05, "H7": 0.03, "H8": 0.04, "H9": 0.03, "H10": 0.04, "H11": 0.65, "H12": 0.08, "H13": 0.08, "H14": 0.1, "H15": 0.06, "H16": 0.62, "H17": 0.63, "H18": 0.65, "H19": 0.65, "H20": 0.63, "H21": 0.05, "H22": 0.11, "H23": 0.63, "H24": 0.08, "H25": 0.06, "H26": 0.64, "H27": 0.04, "H28": 0.06, "H29": 0.04, "H30": 0.04, "H31": 0.05, "H32": 0.05, "C1": 0.29, "C2": 0.47, "C3": 0.31, "C4": 0.3, "C5": 0.29, "C6": 0.49, "C7": -0.02, "C8": -0.05, "C9": -0.03, "C10": 0.27, "C11": -0.04, "C12": -0.04, "C13": 1.71, "C14": 0.56, "C15": 1.71, "C16": 0.55, "C17": -0.03, "C18": 0.28, "C19": -0.03, "C20": -0.02, "C21": -0.02, "C22": -0.02, "O1": -1.17, "O2": -1.25, "O3": -1.27, "O4": -1.24, "O5": -1.29, "O6": -1.29, "O7": -1.24, "O8": -1.27, "O9": -1.25, "O10": -1.15}, "mean_basin_volumes_Å3": {"N": 8.5, "H": 5.2, "Ni": 9.1, "C": 8.9, "O": 16.1}}, "ground_state": {"method": "r²SCAN+rVV10", "program": "our DFT code", "energy_above_hull_meV_per_atom": 144, "magnetic_order": "ferromagnetic", "kind_of_order_is_decided_in_this_method": false}, "notes_on_the_results": {"notes": ["The remaining notes are on the crystal's structure and ground state.", "Its volume ends 6% smaller than in the measured structure from which it began. The calculation leaves out thermal and zero-point expansion.", "The magnetic order is undecided, since the lowest states are too close to rank with confidence. The spins lie 7.0 Å or more apart and hardly couple, so they would be paramagnetic at all but the lowest temperatures.", "The gap depends on the order: in r²SCAN+rVV10 and on the same k-points, another state, with opposed spins and no net moment, has a gap that is 0.06 eV wider."]}, "run_times": {"this_property": ["Our DFT code, r²SCAN+rVV10 single point with Bader charges (67 atoms, 90 k-points, spin-polarised): 4.1 min on 16 vCPUs (Intel Xeon)."]}}